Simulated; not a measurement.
{"series": "Ir(Cp)* (Cp is cyclopentadienyl, C5H5), on the clean faces of conductors", "what_changes": "the face", "about": "These values are gathered from the members' own records, and the series may have further members that aren't given here. A pair of members is compared in the methods that have both. The methods disagree on it if two put it in opposite orders, each by more than any stated margin, and it's otherwise too close to tell if one is within that margin. Signs are counted likewise. A percentage is null where the mean size is within the margin. Agreement between methods doesn't show that they're right.", "quantities": [{"quantity": "the energy of Ir(solid) + 5 CH4(g) → Ir(Cp)* + 7.5 H2(g), in eV", "methods_and_checks": ["Plane-wave PAW DFT. rev-vdW-DF2 made the structures and vibrations, from starts that learned potentials proposed, and r²SCAN+rVV10, optB88-vdW and RPBE are single points on those structures. optB88-vdW is close kin to rev-vdW-DF2, so their agreement shows little, and RPBE has no dispersion, so it binds large fragments too weakly. A star marks what is adsorbed. Each fragment is alone in its cell on a clean face, where a film that grows is crowded and rough. Energies are electronic, with no zero-point energy unless they say so. Against 9 binding energies of H, O and small molecules on Ru, Rh and Ir, derived from measurements, the mean absolute error was 0.33 eV (29% of the mean size) in rev-vdW-DF2, 0.49 (43%) in r²SCAN+rVV10, 0.33 (29%) in optB88-vdW and 0.29 (25%) in RPBE. In rev-vdW-DF2, all of them were too strong. RPBE's error is mostly that of NH₃ and two alkanes, which it binds too weakly or not at all. In rev-vdW-DF2, 7 differences between them of over 0.2 eV (0.61 on average) were 25% off, and 100% had the right sign. So rev-vdW-DF2 missed our pass mark (0.2 eV and 25%, with differences under 50% off and 85% right in sign). Trends between faces are barely tested. No measured case had a halogen, a precursor or a large ligand, or was on Mo or a compound. In all 26 whole reactions that were checked against tabulated enthalpies (of metal halides, carbonyls and RuO₄), all four methods put the way from the gaseous precursor to the film too far uphill, by a mean 1.6 to 1.9 eV a molecule (47% to 57% of the mean size). Their spread doesn't show this error, and how it's shared among the steps is unknown."], "members": [{"member": "Ir(100)", "rev-vdW-DF2": 3.89, "r²SCAN+rVV10": 4.31, "optB88-vdW": 3.88, "RPBE": 5.06}, {"member": "Ir(111)", "rev-vdW-DF2": 4.91, "r²SCAN+rVV10": 5.41, "optB88-vdW": 4.88, "RPBE": 6.06}, {"member": "Ir(211)", "rev-vdW-DF2": 3.7, "r²SCAN+rVV10": 4.12, "optB88-vdW": 3.78, "RPBE": 5.31}, {"member": "IrAl(110)", "rev-vdW-DF2": 5.41, "r²SCAN+rVV10": 5.96, "optB88-vdW": 5.34, "RPBE": 6.5}, {"member": "IrSi(011)", "rev-vdW-DF2": 4.77, "r²SCAN+rVV10": 5.08, "optB88-vdW": 4.86, "RPBE": 5.71}], "agreement": {"margin": 0.05, "all methods but RPBE": {"on_each_member's_sign": {"agree": 5, "disagree": 0}, "on_each_pair's_order": {"agree": 9, "disagree": 0, "too_close_to_tell": 1}}, "all methods": {"on_each_member's_sign": {"agree": 5, "disagree": 0}, "on_each_pair's_order": {"agree": 8, "disagree": 1, "too_close_to_tell": 1}}, "r²SCAN+rVV10 against rev-vdW-DF2": {"on_each_member's_sign": {"agree": 5, "disagree": 0}, "on_each_pair's_order": {"agree": 10, "disagree": 0}, "mean_difference": 0.44, "mean_absolute_difference_as_percent_of_the_mean_size": 9.7, "mean_absolute_difference_in_changes_between_members_as_percent_of_their_mean_size": 12.6}, "optB88-vdW against rev-vdW-DF2": {"on_each_member's_sign": {"agree": 5, "disagree": 0}, "on_each_pair's_order": {"agree": 9, "disagree": 0, "too_close_to_tell": 1}, "mean_difference": 0.012, "mean_absolute_difference_as_percent_of_the_mean_size": 1.2, "mean_absolute_difference_in_changes_between_members_as_percent_of_their_mean_size": 9.7}, "RPBE against rev-vdW-DF2": {"on_each_member's_sign": {"agree": 5, "disagree": 0}, "on_each_pair's_order": {"agree": 9, "disagree": 1}, "mean_difference": 1.19, "mean_absolute_difference_as_percent_of_the_mean_size": 26.3, "mean_absolute_difference_in_changes_between_members_as_percent_of_their_mean_size": 32.0}}}]}